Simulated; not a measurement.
{"formula": "Rb3Co(CN)6", "space_group": "P2_1/c", "property": "effective masses", "method": {"name": "r²SCAN without spin–orbit coupling or phonons, as the bare bands' conductivity masses, averaged over each edge's carriers at 300 K", "program": "The DFT code and BoltzTraP2 26.3.1"}, "notes": ["A carrier's mass is the harmonic mean over directions.", "The distance to the next band is the least at one k-point, among the states within 0.1 eV of the edge.", "A density-of-states mass gives the effective density of states at 300 K, and can lie under the conductivity mass where a band isn't parabolic.", "Values are capped at 50 mₑ. A heavier mass is only rough, and the interpolation's noise can make it far too light.", "Coordinates of k are in the reciprocal axes of the conventional cell.", "The remaining notes are on the crystal's structure and ground state.", "The gap in r²SCAN is typically 20 to 30% too narrow, by our tests.", "r²SCAN puts the magnetic metals Cr, Fe and Co too low in energy beside many of their compounds, so this crystal's energy above the hull may be too high."], "caution": "Some of these results are doubtful; see the notes after them.", "structure": {"cell": {"a": 7.242, "b": 10.615, "c": 8.688, "beta": 108.04}, "sites": [["Rb", "2a", 0, 0, 0], ["Rb", "4e", 0.4986, 0.2281, 0.1269], ["Co", "2c", 0, 0, 0.5], ["C", "4e", 0.1163, 0.6592, 0.0228], ["C", "4e", 0.1738, 0.0556, 0.3925], ["C", "4e", 0.181, 0.0463, 0.6983], ["N", "4e", 0.1952, 0.7439, 0.5406], ["N", "4e", 0.2811, 0.0895, 0.3254], ["N", "4e", 0.2936, 0.0731, 0.8219]], "relaxed_in": "r²SCAN", "starting_structure": "a calculated one from the Materials Cloud three-dimensional crystals database, as copied in the data set Massive Atomic Diversity"}, "values": {"electron_mass_mₑ": 39, "electron_masses_by_direction_mₑ": {"at 3° from [101]": 28, "along b": 48, "at 14° from [10−1]": "over 50"}, "electron_density_of_states_mass_mₑ": 19, "effective_density_of_conduction_states_at_300_K_per_cm3": 2.1e+21, "conduction_bottom_at": "near k = (0.3, 0, −0.3)", "distance_to_the_next_conduction_band_eV": 0.0, "hole_mass_mₑ": 22, "hole_masses_by_direction_mₑ": {"along b": 17, "at 10° from c": 20, "at 10° from the normal to the bc plane": 40}, "hole_density_of_states_mass_mₑ": 19, "effective_density_of_valence_states_at_300_K_per_cm3": 2.1e+21, "valence_top_at": "zone-boundary point k = (0.5, 0, 0)", "distance_to_the_next_valence_band_eV": 0.0}, "ground_state": {"method": "r²SCAN", "program": "dft", "energy_above_hull_meV_per_atom": 38, "magnetic_order": "none"}, "notes_on_the_results": {"notes": ["Electrons, whose edge lies at a point near k = (0.3, 0, −0.3): 28.4 mₑ at 3° from [101], 47.6 along b and 50 at 14° from [10−1], with a harmonic mean of 39.4. Their density-of-states mass, with all bands and valleys, is 19.2 mₑ. At the edge's own wavevector, the next band lies 0.05 eV higher. Among the states within 0.1 eV of the edge, that vertical distance falls to zero.", "A check of the slopes at some points suggests that the interpolation makes the holes about 11% too heavy."], "on_the_method": {"known_error": "We have no test on bands as narrow as its electrons' and holes', whose masses depend strongly on the functional, and whose real carriers often hop as small polarons."}}, "run_times": {"this_property": ["r²SCAN single point with band energies, 5 runs (32 atoms, 20 k-points): from 10 s (bands at 14 k-points) to 85 s (bands at 320 k-points) on 16 vCPUs (AMD EPYC), summing to 3.5 min.", "r²SCAN single point with band energies (32 atoms, 20 k-points, bands at 1 k-point): 20 s on 4 vCPUs (AMD EPYC).", "BoltzTraP2, band interpolation and Boltzmann transport (32 atoms, 10 bands, 210 irreducible k-points): 5 s on 4 vCPUs (AMD EPYC).", "Together these used 57 vCPU-minutes."]}}